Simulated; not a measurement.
{"capacitor": "A film of wurtzite Al₀.₆₇Sc₀.₃₃N (0001), 10 cation planes thick, at the polar bulk's lattice, between Mo(110) electrodes", "model": "It's a periodic stack at 0 K, which starts as one domain with abrupt, coherent interfaces, though the search may move their outermost anions. One slab of the electrode joins the film's top to the next image's bottom, which shorts the capacitor. The cell's area is 82.9 Å², each plane has 9 of the film's cations, and the electrodes are strained onto it. The alloy is one ordered arrangement, with the same composition in every layer, and its rarer cations in zigzag chains of neighbours across the film, so its gap can differ from a random alloy's. Unless a change is named, the film starts stoichiometric, in whole bilayers. Polarisation is counted from the flat, layered form's, so it points to the metal-polar face.", "method": "Plane-wave PAW DFT in VASP 6.6.1 at 520 eV, with 3 irreducible k-points, Gaussian smearing of 0.15 eV and no spin. For each face the learned potential PET-MAD proposed structures, from a basin-hopping search of the registry and the outermost atoms' places, at one orientation of the electrode. Where it found several low ones, they were ranked by three DFT steps each, in a film of 6 cation planes whose middle was held as in the bulk. The whole stack's atoms and its third cell vector were then relaxed in r²SCAN+rVV10, with PET-MAD proposing the steps. Every other method is a single point on that structure. A barrier is the distance from the Fermi level to the film's band edge, extrapolated to its outermost cations along the straight line of the electrostatic potential at its middle's atoms, whose slope is the field. In a polar (001) fluorite that line is fitted with a tail from each face, which falls to 31% a plane, so its field is the one that the middle would have without the faces' distortions. r²SCAN+rVV10's edges are those of a crystal that repeats the film's middle, on a Γ-centred mesh and without spin–orbit coupling. Each other method's edges are those, moved by its difference from r²SCAN+rVV10 in the bulk. r²SCAN+rVV10, PBEsol, LDA and RPBE, whose gaps are too small, are each self-consistent in the whole stack, as is TASK, whose gap is wider. The values with HSE06's edges keep r²SCAN+rVV10's potential and Fermi level in the stack. The polarisation is the Berry phase of the crystal that repeats the middle, and the displacement field adds the electrons' response to the film's field, by PBEsol's optical permittivity. A layer's offset is null where it lacks a fifth or more of the bulk's anions. A contact is a pair within 1.2 times the sum of its covalent radii, and isn't a bond where anions lie between two metals.", "known_errors": "These ideal interfaces miss our marks against measured ones, which are rough, oxidised and full of defects. Our 52 barriers with HSE06's edges are a mean of 0.6 eV (28%) off, counting three that we couldn't calculate as wholly wrong, and their changes between electrodes 0.47 eV (94%), with 71% of signs right. In GaN the Fermi level always came out too near the valence band, by up to 1.2 eV. In our own tests, HSE06 in the whole stack differed from its edges alone by a mean of 0.15 eV, and by up to 0.7 (25%). An electrode twice as thick moved two stacks' barriers by up to 0.07 eV (3%), and Quantum ESPRESSO matched VASP's PBEsol barriers to a mean of 0.01 eV (under 1%). The barriers' changes on switching also miss our mark. Eight are a mean of 0.7 eV (130%) from measured ones, which is worse than guessing no change. SrRuO₃'s screening length on BaTiO₃ is 2.1 and 3.4 times two measured ones. An electrode twice as thick moved two stacks' changes by 0.05 eV (14 and 10%). Faces of nearly the same energy can have very different barriers, and the search can miss a lower one. Between HfO₂, Hf₀.₅Zr₀.₅O₂ and ZrO₂ on one electrode, beyond the usual shift between those films, 30% of the barriers differed by over 0.25 eV (14% of their mean), and the worst by 2.5 eV, which can reverse the change on switching. So such a difference may come from the face that was found, and not from the film or electrode.", "numerical_checks": "The relaxation took 10 DFT points, and left a largest force of 0.032 eV/Å. A single point with spin ended with no moment over 0.05 µB. A finer k-mesh moves PBEsol's barriers by up to 0.006 eV (0.2% of its gap), and the voltage across the film from 0.364 to 0.357 V (by 2%).", "the_film's_bulk": {"lattice": "stress-free", "atoms_in_its_cell": 12, "that_cell's_r²SCAN+rVV10_edges_A": [5.636, 5.657, 4.96], "angles_deg": [90.0, 90.0, 119.9], "gaps_eV": {"r²SCAN+rVV10": 3.28, "PBEsol": 2.8, "LDA": 2.75, "RPBE": 2.94, "TASK": 3.93, "HSE06": 4.2}, "the_polar_phase's_r²SCAN+rVV10_polarisation_across_the_film_uC_per_cm2": 106.3, "its_PBEsol_optical_permittivity": 5.7}, "the_electrodes": {"crystal": "bcc Mo", "face": "Mo(110)", "r²SCAN+rVV10_bulk_a_b_c_A": [3.14, 3.14, 3.14], "principal_strains_to_fit_the_film_percent": [3.6, -4.3], "atomic_planes": 5, "atoms_in_its_first_plane": {"Mo": 12}}, "on_switching": {"about": "The downward state is the upward one inverted. Each polarity has its own lowest interfaces, so these include any change in their bonding or registry, which a real electrode may not follow. The effective screening length is ε₀ times the barrier's change over the displacement field's, and is negative where that bonding outweighs the imperfect screening.", "either_electrode": {"electron_barrier_with_the_polarisation_pointing_away_less_towards_it_eV": {"r²SCAN+rVV10": -0.41, "PBEsol": -0.36, "LDA": -0.35, "RPBE": -0.38, "TASK": -0.44, "the_methods_agree_in_sign": "yes", "PBEsol_on_a_finer_k-mesh": -0.36}, "r²SCAN+rVV10_effective_screening_length_A": -0.016}}, "polarised_upwards": {"outcome": "It stays polar, with 102% of the bulk's polarisation across its middle.", "between_the_outermost_cation_planes_A": 22.39, "barriers_at_the_bottom_and_top_eV": {"HSE06's edges on r²SCAN+rVV10's line-up": {"for_electrons": [1.36, 1.77], "for_holes": [2.88, 2.47]}, "r²SCAN+rVV10": {"for_electrons": [1.02, 1.43], "for_holes": [2.31, 1.9]}, "PBEsol": {"for_electrons": [0.8, 1.17], "for_holes": [2.04, 1.68]}, "LDA": {"for_electrons": [0.76, 1.12], "for_holes": [2.03, 1.68]}, "RPBE": {"for_electrons": [0.89, 1.27], "for_holes": [2.1, 1.72]}, "TASK": {"for_electrons": [1.35, 1.79], "for_holes": [2.62, 2.18]}, "PBEsol_on_a_finer_k-mesh": {"for_electrons": [0.8, 1.16], "for_holes": [2.04, 1.68]}}, "upward_field_in_the_film_MV_per_cm": {"r²SCAN+rVV10": 1.8, "PBEsol": 1.6, "LDA": 1.6, "RPBE": 1.7, "TASK": 2.0}, "r²SCAN+rVV10_in_the_middle": {"upward_polarisation_of_its_structure_at_no_field_uC_per_cm2": 108.4, "upward_displacement_field_uC_per_cm2": 109.3, "strain_across_the_film_percent": 0.2}, "r²SCAN+rVV10_cation_planes_from_the_bottom": {"height_A": [0.0, 2.48, 4.96, 7.45, 9.94, 12.42, 14.91, 17.4, 19.88, 22.39], "cations'_offset_above_their_layer's_anions_A": [0.54, 0.51, 0.51, 0.52, 0.51, 0.51, 0.52, 0.52, 0.51, 0.54], "that_offset_in_the_bulk_A": [0.5, 0.5, 0.5, 0.5, 0.5, 0.5, 0.5, 0.5, 0.5, 0.5], "states_at_the_Fermi_level_per_eV_and_cation": [0.042, 0.0046, 0.0006, 7.1e-05, 1.7e-05, 3.1e-05, 0.00026, 0.0013, 0.012, 0.055], "cations'_mean_Bader_charge_e": [2.18, 2.23, 2.23, 2.23, 2.23, 2.23, 2.23, 2.23, 2.22, 2.04]}, "r²SCAN+rVV10_interfaces": {"bottom": {"outermost_cations_to_the_electrode's_first_plane_A": 2.55, "that_plane's_buckling_A": 0.28, "outermost_non-metals'_heights_beyond_those_cations_A": {"N": [0.18, 0.21, 0.35, 0.44, 0.64, 0.68, 0.68, 0.84, 0.86]}, "contacts_from_the_film_to_the_electrode": [{"pair": "N–Mo", "per_nm2": 19.3, "shortest_and_mean_A": [2.07, 2.33]}, {"pair": "Al–Mo", "per_nm2": 13.3, "shortest_and_mean_A": [2.66, 2.92]}, {"pair": "Sc–Mo", "per_nm2": 15.7, "shortest_and_mean_A": [2.74, 3.28]}], "Bader_charge_of_the_electrode's_nearer_half_e_per_nm2": 3.39, "outermost_non-metals'_mean_Bader_charges_e": {"N": -2.02}, "search": "PET-MAD relaxed 192 structures, and DFT tried 4. In J/m² over the chosen one they had 0.00, 0.31, 0.23, 0.30 in r²SCAN+rVV10, roughly, and 0.00, 0.25, 0.29, 0.30 on PET-MAD."}, "top": {"outermost_cations_to_the_electrode's_first_plane_A": 2.59, "that_plane's_buckling_A": 0.42, "outermost_non-metals'_heights_beyond_those_cations_A": {"N": [-0.64, -0.61, -0.6, -0.59, -0.57, -0.54, -0.54, -0.5, -0.31]}, "contacts_from_the_film_to_the_electrode": [{"pair": "N–Mo", "per_nm2": 1.2, "shortest_and_mean_A": [2.65, 2.65]}, {"pair": "Al–Mo", "per_nm2": 15.7, "shortest_and_mean_A": [2.75, 2.94]}, {"pair": "Sc–Mo", "per_nm2": 15.7, "shortest_and_mean_A": [2.8, 3.44]}], "Bader_charge_of_the_electrode's_nearer_half_e_per_nm2": -3.18, "outermost_non-metals'_mean_Bader_charges_e": {"N": -2.21}, "search": "PET-MAD relaxed 192 structures, and DFT tried 4. In J/m² over the chosen one they had 0.00, 0.04, 0.25, 0.27 in r²SCAN+rVV10, roughly, and 0.00, 0.20, 0.25, 0.26 on PET-MAD."}}, "r²SCAN+rVV10_structure": {"formula": "Sc30N90Al60Mo60", "cell_A": [[5.636, 0.0, 0.0], [-2.818, 14.715, 0.0], [-2.039, -0.341, 36.38]], "only_these_atoms_are_printed": "those from 0.7 Å inside the outermost cations' planes to 3.7 Å outside", "atoms_x_y_z_A": "Mo -0.62 10.32 -2.71; Mo 4.36 0.41 -2.66; Mo 1.76 7.60 -2.64; Mo 3.78 5.17 -2.61; Mo 0.64 12.57 -2.58; Mo -0.03 2.67 -2.55; Mo 1.60 0.13 -2.53; Mo 0.71 5.28 -2.51; Mo 2.63 2.80 -2.50; Mo -1.17 7.85 -2.50; Mo -2.37 12.56 -2.45; Mo 2.20 9.91 -2.43; N -1.00 11.62 -0.86; N 4.34 1.85 -0.84; N 1.47 3.00 -0.68; N 1.81 12.91 -0.68; N 1.62 6.65 -0.64; N -1.10 7.98 -0.44; N 4.65 4.92 -0.35; N 2.05 9.82 -0.21; N -0.91 14.67 -0.18; Sc 5.48 0.06 -0.08; Sc -0.06 9.75 -0.08; Sc 2.55 4.84 -0.05; Al -0.01 13.04 0.00; Al 2.63 1.64 0.01; Al 2.75 8.08 0.04; Al 2.85 11.48 0.04; Al -0.25 3.24 0.05; Al -0.12 6.53 0.07; N 2.89 11.57 21.76; N 0.01 3.08 21.79; N 0.05 12.87 21.79; N 2.79 7.99 21.81; N -0.07 6.66 21.82; N 2.85 1.79 21.85; N 2.51 4.88 21.86; N -0.21 9.76 21.90; N 2.60 14.69 22.08; Sc 1.87 9.81 22.29; Sc 4.60 4.85 22.36; Sc -0.90 14.66 22.38; Al 1.72 6.52 22.38; Al -0.97 11.40 22.41; Al 1.78 3.24 22.42; Al -1.07 8.15 22.42; Al 1.83 12.98 22.42; Al 4.64 1.66 22.47; Mo 2.40 14.65 24.72; Mo 1.56 4.88 24.90; Mo 0.45 9.81 24.92; Mo 2.47 7.37 24.95; Mo -0.33 7.22 24.97; Mo 0.50 2.49 24.97; Mo 3.33 2.38 24.97; Mo 1.41 12.23 25.04; Mo 3.35 9.81 25.04; Mo -1.42 12.28 25.04; Mo 4.31 4.84 25.14; Mo -0.44 14.66 25.14"}}, "run_times": ["r²SCAN+rVV10 relaxation of the film's bulk crystal in VASP (12 atoms): 1,844 s on 32 vCPUs (AMD EPYC).", "r²SCAN+rVV10, PBEsol, LDA, RPBE, TASK band edges of the film's bulk crystal in VASP (12 atoms): 82 s on 32 vCPUs (Intel Xeon).", "HSE06 band edges of the film's bulk crystal in VASP (12 atoms): 927 s on 32 vCPUs (AMD EPYC).", "r²SCAN+rVV10 Berry phases and PBEsol optical permittivity of the film's bulk crystal in VASP (12 atoms): 672 s on 32 vCPUs (AMD EPYC).", "r²SCAN+rVV10 relaxation of an electrode's bulk crystal in VASP (2 atoms): 164 s on 16 vCPUs (AMD EPYC).", "search for an interface's structure with the learned potential PET-MAD, 2 runs (132 atoms): 606 to 781 s each on 32 vCPUs (AMD EPYC).", "first relaxation of a capacitor with the learned potential PET-MAD, 8 runs (168 to 240 atoms): 18 to 27 s each on 8 vCPUs (AMD EPYC).", "r²SCAN+rVV10 relaxation of a capacitor in VASP, with steps from PET-MAD, 9 runs (168 to 240 atoms): 2,495 to 8,663 s each on 32 vCPUs (AMD EPYC, Intel Xeon).", "r²SCAN+rVV10 single point of a capacitor in VASP, with Bader charges by critic2 (240 atoms): 5,756 s on 32 vCPUs (AMD EPYC).", "PBEsol, LDA, RPBE single points of a capacitor in VASP (240 atoms): 2,580 s on 32 vCPUs (AMD EPYC).", "PBEsol single point of a capacitor in VASP (240 atoms): 2,406 s on 32 vCPUs (AMD EPYC).", "r²SCAN+rVV10 single point of a capacitor with spin in VASP (240 atoms): 5,499 s on 32 vCPUs (AMD EPYC).", "TASK single point of a capacitor in VASP (240 atoms): 4,564 s on 32 vCPUs (AMD EPYC).", "r²SCAN+rVV10 band edges and Berry phase of a crystal that repeats the film's middle in VASP (12 atoms): 93 s on 32 vCPUs (AMD EPYC)."]}